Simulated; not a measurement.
{"fragment": "HCO", "formula": "CHO", "face": "NbSi₂(10-12)", "about": "Part of a network of reactions for the thermal atomic layer deposition of NbSi2 on itself. The slab was cut from the crystal at rev-vdW-DF2's lattice (a = 4.810, c = 6.607 Å), and is 7.6 Å thick, with its lowest 52% of atoms held and Si outermost. In rev-vdW-DF2 it had the lowest surface energy, by only 1 to 3%, of 24 endings of 6 low-index faces that aren't polar, each in its smallest cell, at chemical potentials midway between those of the film's equilibria with its two neighbouring solids. In rev-vdW-DF2's tests of this slab with Cl, CO and an adatom, a finer k-mesh than the energies' moved an energy of adsorption by up to 0.006 eV (0.5%), a wider cell (where the site was the same) by 0.01 eV (1.0%), and more held layers by 0.03 eV (2.5%), where the percentages are of those energies' mean size.", "method": "Plane-wave PAW DFT. rev-vdW-DF2 made the structures and vibrations, from starts that learned potentials proposed, and r²SCAN+rVV10, optB88-vdW and RPBE are single points on those structures. optB88-vdW is close kin to rev-vdW-DF2, so their agreement shows little, and RPBE has no dispersion, so it binds large fragments too weakly. A star marks what is adsorbed. Each fragment is alone in its cell on a clean face, where a film that grows is crowded and rough. Energies are electronic, with no zero-point energy unless they say so. The slab is Nb27Si60, with its lowest 45 atoms held, in a cell of 1.53 nm² by 22.5 Å, with a dipole correction. Its k-mesh is 2×2 shifted for structures and 3×3 shifted for energies, which are extrapolated from a Gaussian smearing of 0.2 eV. Each energy had a search for lower electronic states. rev-vdW-DF2's also tested for a magnet, and the other methods have spin only where it found one. Free molecules and solids were relaxed in rev-vdW-DF2 too, in cells and meshes of their own, and each method has one cutoff for them and the slab. Atoms count as bonded within 1.22 times the sum of their covalent radii plus 0.1 Å, and hollows of different stacking aren't told apart. Wavenumbers are with the slab held still, so by the reduced mass the stretch of a bond to one of its atoms is too low, by up to about half where that atom is much the lighter.", "search": "The learned potential PET-MAD relaxed 40 starts, which were made by docking it at random sites. It then tried 16 changes to the lowest. Another learned potential relaxed 96 more starts. DFT relaxed 5 of the proposed structures.", "known_errors": ["Against 9 binding energies of H, O and small molecules on Ru, Rh and Ir, derived from measurements, the mean absolute error was 0.33 eV (29% of the mean size) in rev-vdW-DF2, 0.49 (43%) in r²SCAN+rVV10, 0.33 (29%) in optB88-vdW and 0.29 (25%) in RPBE. In rev-vdW-DF2, all of them were too strong. RPBE's error is mostly that of NH₃ and two alkanes, which it binds too weakly or not at all. In rev-vdW-DF2, 7 differences between them of over 0.2 eV (0.61 on average) were 25% off, and 100% had the right sign. So rev-vdW-DF2 missed our pass mark (0.2 eV and 25%, with differences under 50% off and 85% right in sign). Trends between faces are barely tested. No measured case had a halogen, a precursor or a large ligand, or was on Mo or a compound.", "A random 75 early fragments were searched again, about three times as hard and from another seed. In rev-vdW-DF2 that found a state over 0.1 eV lower (3% of a mean formation energy) in 6 of them, by at most 0.8 eV. The larger ones among them had had about 50 to 65 starts on PET-MAD, where later ones have 112."], "first_starts_that_became_something_else_on_PET-MAD": {"CO* + H*": 1}, "formation_energy_eV": {"reaction": "CH4(g) + H2O(g) → HCO* + 2.5 H2(g)", "rev-vdW-DF2": 1.11, "r²SCAN+rVV10": 1.29, "optB88-vdW": 1.05, "RPBE": 1.92, "range": "0.87 eV, 65% of their mean size (0.24 eV without RPBE)", "signs": "agree"}, "in_rev-vdW-DF2": {"bonded": "C to 1 Nb and 1 Si; O to 1 Nb and 1 Si", "bonds_to_the_slab_Å": {"C1–Si(s)": [1.91], "C1–Nb(s)": [2.34], "O3–Si(s)": [1.77], "O3–Nb(s)": [2.27]}, "own_bonds_Å": {"C1–H2": 1.1, "C1–O3": 1.5}, "bader_charge_e": -1.81, "bader_charges_e": {"C1": -0.61, "H2": 0.06, "O3": -1.26}, "work_function_eV": {"clean": 4.98, "with_it": 4.89}, "d_band_centre_of_the_bonded_atoms_when_clean_eV": 0.6, "largest_move_of_a_slab_atom_Å": 0.39, "wavenumbers_cm-1": "290 305 431 452 575 657 717 1194 2999", "poses_and_their_eV_above_it_on_the_structures_mesh": [["C to 1 Nb and 1 Si; O to 1 Nb and 1 Si", 0.0], ["C to 1 Nb and 1 Si; O to 1 Nb and 1 Si", 0.07], ["C to 1 Nb and 1 Si; O to 1 Nb and 1 Si", 0.1], ["C to 2 Nb and 1 Si; O to 1 Nb", 0.2], ["C to 1 Nb and 2 Si; O to 1 Si", 0.38]], "structure_Å": "C1 0.00 0.00 0.29; H2 -0.45 -0.06 1.29; O3 1.42 -0.46 0.47; Nb(s) -1.18 -0.91 -1.51; Si(s) -0.20 1.67 -0.61; Nb(s) 1.74 -2.05 -1.13; Si(s) 2.59 0.50 -0.44"}, "run_times": ["a search for a fragment's poses with the learned potential PET-MAD (90 atoms): 200 s on 16 vCPUs (Intel Xeon).", "relaxations with a learned potential, and not DFT (90 atoms): 12 s on one shared H100.", "rev-vdW-DF2 relaxation of a slab, 6 runs (87 to 90 atoms): 33 to 1,077 s each on 16 vCPUs (AMD EPYC, Intel Xeon).", "rev-vdW-DF2 single point on a slab, with a search for lower electronic states, 3 runs (87 to 90 atoms): 16 to 188 s each on 16 vCPUs (AMD EPYC).", "r²SCAN+rVV10 single point on a slab, with a search for lower electronic states, 2 runs (87 to 90 atoms): 117 to 126 s each on 16 vCPUs (AMD EPYC).", "optB88-vdW single point on a slab, with a search for lower electronic states, 2 runs (87 to 90 atoms): 36 to 56 s each on 16 vCPUs (AMD EPYC).", "RPBE single point on a slab, with a search for lower electronic states, 2 runs (87 to 90 atoms): 31 to 34 s each on 16 vCPUs (AMD EPYC).", "rev-vdW-DF2 force constants of an adsorbate by finite differences in the DFT code (90 atoms): 201 s on 16 vCPUs (AMD EPYC)."]}